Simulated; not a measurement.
{"material": "amorphous SiO₂/largely crystalline HfO₂ with an oxide layer of 75% W and 25% Ce", "family": "dipole layers between amorphous silica and largely crystalline hafnia", "design": {"dopant": "W", "codopant": "Ce", "share": 25}, "added_cations_1e14_per_cm2": {"Ce": 1.81, "W": 5.44}, "method": "Learned potentials made this structure. NEP89 quenched the two films, and PET-MAD relaxed them, and then, with every mass set to 25 u, melted the middle of the stack at 5000 K, held it at 3200 K for 4.5 ps, cooled it to 1400 K in 9 ps and then to 100 K, and relaxed it. r²SCAN at 500 eV (PAW, Γ point, dipole correction) then relaxed it for up to 12 steps, towards 0.12 eV/Å. Atoms tagged 0 stayed where the potentials put them, and those tagged 2 moved as one body. The undoped stacks' and crystalline oxides' values were calculated beforehand in the DFT code, with the same PAW files. A threshold shift is the vacuum step of a blank, which is the same stack with a layer of HfO₂, less this stack's.", "check_against_measurements": "This method missed its check: for six elements, differences between mean shifts were 0.32 V off, where 0.25 was allowed and predicting no change gives 0.44. That supports a large change's direction, and not its size. The other quantities are unchecked. No measured shift was compared for Ce. No measured shift was compared for W.", "limits": "There is no silicon channel, gate metal or fixed charge, and the layer was put at the interface by hand. The potentials have no explicit long-range electrostatics. PET-MAD's energies favour large dipoles more than r²SCAN's do, so it probably exaggerates differences between layers. The slab's free faces can set its gap. The melt's height is fixed by an assumed volume for each oxide, which the added thickness mostly repeats.", "note": "This is one small glass. Its step scatters from glass to glass by 0.6 to 1.2 V, depending on the layer, so only the mean of many is a prediction. A state's shares are as the DFT code divides it among the atoms, and another division would give other shares.", "zero_of_the_shifts": "The blank only adds HfO₂ to HfO₂, which should shift nothing, yet its vacuum step lies 0.26 ± 0.05 V from that of the stack with no layer, for an unknown cause. So the zero of these shifts is unsure by about that much, and those from the blank were mostly more negative than the measured ones.", "threshold_shift_of_all_cells_V": {"mean": -0.38, "standard_error": 0.066, "cells": 123, "mean_from_the_stack_with_no_layer": -0.108}, "r2SCAN": {"vacuum_step_hafnia_less_silica_eV": -0.635, "slab_gap_eV": 1.176, "highest_filled_state_shares": {"Si": 0.0, "O": 0.95, "Hf": 0.05, "W": 0.0, "Ce": 0.0}, "lowest_empty_state_shares": {"Si": 0.0, "O": 0.04, "Hf": 0.0, "W": 0.0, "Ce": 0.96}, "threshold_shift_V": -1.387, "largest_force_left_eV_per_angstrom": 0.095, "dopants": {"Ce": {"effective_coordination_number": 4.48, "oxygen_bond_angstrom": 2.192, "share_of_its_oxygens_on_Si": 0.6, "share_of_its_oxygens_on_Hf": 0.1}, "W": {"effective_coordination_number": 4.82, "oxygen_bond_angstrom": 1.849, "share_of_its_oxygens_on_Si": 0.11, "share_of_its_oxygens_on_Hf": 0.56}}, "Si_O_Si_bridges": 43, "oxygens_on_one_Si": 10, "O_O_bonds": 0}, "structure_from_the_learned_potentials": {"cell_angstrom": [10.5, 10.5, 30.0], "elements": "Si O O Si O O Si O O O O O O O O O O O Si Si O Si O O O O Si Si O O Si O O Si Si O Si O Si Si O O O O Si Si O O O O O O O Si Si O O O Si Si Si O O Si O O O Si O O O Si O Hf Hf O Hf O O O Hf O O Hf O O O O O O Hf Hf Hf O O O O Hf O Hf Hf O O Hf Hf O O Hf O Hf Hf O Hf O Hf O Hf O O O O O Hf O O Hf O O O Hf O O O O O O O O O O O Hf O Hf O O O O O O W W W O O O O W O O O W O O O O O O Ce Ce O O O W", "tags": "110110010111001001101111011001000100010100000111100100100011011010001010111222122112212221121211222211121221122221121111221122121121211221221112111111111111111111111111111111", "positions_angstrom": [[4.592, 9.941, 11.209], [3.26, 6.475, 9.729], [6.627, 9.704, 5.212], [9.271, 2.647, 11.852], [7.101, 6.42, 12.08], [6.718, 4.893, 7.406], [4.509, 2.993, 8.119], [5.857, 2.945, 9.024], [7.6, 8.615, 7.504], [2.221, 2.811, 10.47], [1.092, 7.959, 13.802], [10.193, 9.928, 10.284], [5.556, 5.339, 5.069], [1.045, 4.351, 5.73], [4.162, 9.706, 9.642], [8.348, 3.036, 8.069], [1.243, 9.675, 5.343], [7.454, 4.797, 9.939], [1.795, 6.375, 10.477], [0.204, 8.68, 6.12], [5.475, 8.726, 11.84], [8.693, 10.213, 10.92], [5.197, 9.791, 16.266], [1.127, 7.779, 10.071], [4.457, 6.346, 7.188], [8.161, 3.867, 12.212], [1.391, 6.33, 13.613], [7.862, 9.688, 6.289], [9.864, 2.401, 6.032], [0.984, 5.091, 9.911], [4.021, 10.445, 8.229], [7.293, 3.114, 5.621], [2.915, 6.08, 5.096], [0.946, 3.471, 9.71], [3.371, 5.82, 8.251], [4.822, 3.277, 6.54], [7.117, 3.914, 8.65], [10.064, 2.686, 13.26], [1.555, 5.878, 5.985], [7.04, 4.868, 11.52], [3.652, 4.265, 8.669], [3.831, 10.454, 5.108], [1.917, 5.953, 7.566], [3.85, 1.557, 8.318], [6.113, 4.17, 6.067], [2.669, 0.394, 13.285], [6.644, 7.681, 9.873], [0.704, 0.86, 15.834], [7.726, 10.074, 9.605], [1.891, 1.73, 5.961], [5.171, 9.845, 7.247], [0.642, 3.383, 15.945], [8.015, 0.734, 6.778], [0.844, 2.901, 6.466], [6.844, 7.926, 11.488], [9.223, 9.119, 5.611], [2.683, 10.059, 7.393], [0.941, 3.118, 8.079], [0.005, 8.63, 9.318], [7.732, 8.522, 9.058], [2.395, 0.167, 5.906], [6.126, 8.82, 18.559], [8.118, 8.935, 11.823], [8.362, 2.306, 6.598], [1.009, 0.225, 13.182], [4.749, 7.971, 5.19], [0.517, 7.113, 5.728], [4.431, 6.442, 5.574], [9.14, 7.761, 9.342], [0.293, 8.938, 7.727], [10.098, 2.979, 10.496], [5.069, 9.499, 5.648], [7.43, 4.112, 20.48], [6.31, 2.272, 20.767], [9.13, 9.168, 16.66], [3.796, 9.126, 23.112], [4.913, 7.378, 23.4], [6.278, 0.375, 24.873], [6.206, 0.165, 13.841], [3.794, 5.631, 23.112], [4.911, 0.376, 23.398], [2.353, 3.955, 20.578], [3.816, 0.495, 18.0], [7.577, 9.12, 24.501], [3.796, 2.129, 23.11], [10.254, 7.213, 21.327], [9.046, 5.624, 23.112], [6.322, 2.121, 22.914], [8.721, 0.37, 24.923], [5.061, 3.823, 21.314], [3.366, 5.974, 16.392], [2.328, 9.125, 24.505], [1.224, 5.553, 20.831], [3.472, 3.878, 24.924], [5.657, 5.755, 18.649], [0.827, 8.814, 16.401], [8.721, 3.869, 24.922], [4.91, 3.879, 23.398], [8.726, 7.372, 24.929], [7.573, 2.12, 24.499], [6.09, 8.903, 20.664], [5.3, 6.563, 16.27], [4.046, 9.182, 19.821], [2.325, 2.127, 24.5], [1.352, 7.784, 18.23], [1.029, 3.877, 24.874], [9.047, 9.12, 23.112], [2.306, 9.34, 20.887], [3.31, 8.036, 17.361], [10.165, 7.372, 23.404], [10.161, 3.872, 23.399], [1.076, 9.115, 22.921], [7.576, 5.621, 24.501], [2.192, 2.311, 17.774], [9.457, 0.25, 19.719], [3.477, 7.379, 24.931], [1.418, 2.234, 20.89], [5.684, 0.375, 21.151], [3.227, 9.974, 12.079], [7.25, 7.067, 20.74], [6.324, 9.118, 22.917], [6.284, 7.372, 24.874], [5.891, 5.569, 20.633], [10.287, 3.766, 21.265], [6.279, 3.875, 24.872], [2.325, 5.627, 24.504], [2.699, 0.739, 21.032], [1.072, 2.12, 22.916], [5.002, 1.868, 16.105], [9.125, 3.77, 19.431], [6.323, 5.622, 22.916], [4.914, 7.309, 21.321], [1.074, 5.621, 22.918], [8.104, 1.755, 19.906], [10.462, 0.57, 21.356], [3.471, 0.378, 24.923], [9.045, 2.12, 23.108], [9.758, 0.34, 17.718], [1.034, 7.372, 24.879], [1.03, 0.377, 24.874], [8.237, 9.242, 20.094], [8.981, 7.151, 19.834], [2.117, 7.214, 20.075], [10.161, 0.371, 23.399], [1.917, 6.186, 12.078], [5.155, 2.557, 18.94], [9.819, 7.984, 18.21], [7.787, 7.595, 16.621], [3.9, 4.095, 16.927], [0.037, 5.548, 13.997], [0.865, 9.552, 14.655], [4.046, 2.405, 17.563], [4.536, 9.327, 17.832], [7.59, 10.43, 16.419], [9.532, 9.555, 14.712], [3.263, 1.877, 13.242], [8.609, 1.165, 11.616], [6.498, 0.882, 15.356], [9.258, 3.026, 17.428], [8.153, 5.646, 18.49], [2.632, 6.002, 14.596], [6.883, 6.105, 17.126], [1.725, 6.037, 17.429], [7.416, 4.855, 16.009], [0.202, 2.172, 19.212], [10.334, 5.476, 19.415], [5.566, 4.276, 11.788], [5.2, 0.946, 11.223], [4.115, 2.74, 11.452], [9.332, 3.92, 14.798], [1.074, 9.565, 19.409], [7.578, 2.243, 14.963], [2.748, 10.076, 14.72], [0.382, 2.042, 17.151]]}, "structure_after_r2SCAN": {"cell_angstrom": [10.5, 10.5, 30.0], "elements": "Si O O Si O O Si O O O O O O O O O O O Si Si O Si O O O O Si Si O O Si O O Si Si O Si O Si Si O O O O Si Si O O O O O O O Si Si O O O Si Si Si O O Si O O O Si O O O Si O Hf Hf O Hf O O O Hf O O Hf O O O O O O Hf Hf Hf O O O O Hf O Hf Hf O O Hf Hf O O Hf O Hf Hf O Hf O Hf O Hf O O O O O Hf O O Hf O O O Hf O O O O O O O O O O O Hf O Hf O O O O O O W W W O O O O W O O O W O O O O O O Ce Ce O O O W", "tags": "110110010111001001101111011001000100010100000111100100100011011010001010111222122112212221121211222211121221122221121111221122121121211221221112111111111111111111111111111111", "positions_angstrom": [[4.625, 9.952, 11.209], [3.268, 6.475, 9.729], [6.627, 9.704, 5.212], [9.293, 2.651, 11.837], [7.132, 6.425, 12.073], [6.718, 4.893, 7.406], [4.509, 2.993, 8.119], [5.855, 2.951, 9.025], [7.6, 8.615, 7.504], [2.234, 2.812, 10.453], [1.08, 7.99, 13.735], [10.2, 9.935, 10.27], [5.556, 5.339, 5.069], [1.045, 4.351, 5.73], [4.178, 9.719, 9.646], [8.348, 3.036, 8.069], [1.243, 9.675, 5.343], [7.465, 4.808, 9.927], [1.8, 6.375, 10.47], [0.204, 8.68, 6.12], [5.502, 8.736, 11.842], [8.706, 10.22, 10.913], [5.256, 9.83, 16.185], [1.128, 7.774, 10.06], [4.457, 6.346, 7.188], [8.189, 3.872, 12.187], [1.391, 6.366, 13.598], [7.862, 9.688, 6.289], [9.864, 2.401, 6.032], [0.995, 5.088, 9.902], [4.021, 10.445, 8.229], [7.293, 3.114, 5.621], [2.915, 6.08, 5.096], [0.956, 3.47, 9.701], [3.371, 5.82, 8.251], [4.822, 3.277, 6.54], [7.117, 3.914, 8.65], [10.102, 2.708, 13.228], [1.555, 5.878, 5.985], [7.071, 4.878, 11.51], [3.652, 4.265, 8.669], [3.831, 10.454, 5.108], [1.917, 5.953, 7.566], [3.85, 1.557, 8.318], [6.113, 4.17, 6.067], [2.669, 0.404, 13.255], [6.653, 7.686, 9.876], [0.589, 0.94, 15.671], [7.729, 10.078, 9.605], [1.891, 1.73, 5.961], [5.171, 9.845, 7.247], [0.698, 3.461, 15.938], [8.015, 0.734, 6.778], [0.844, 2.901, 6.466], [6.865, 7.932, 11.49], [9.223, 9.119, 5.611], [2.683, 10.059, 7.393], [0.941, 3.118, 8.079], [0.008, 8.631, 9.314], [7.735, 8.527, 9.057], [2.395, 0.167, 5.906], [6.203, 8.807, 18.464], [8.14, 8.939, 11.813], [8.362, 2.306, 6.598], [1.023, 0.224, 13.069], [4.749, 7.971, 5.19], [0.517, 7.113, 5.728], [4.431, 6.442, 5.574], [9.142, 7.767, 9.342], [0.293, 8.938, 7.727], [10.105, 2.976, 10.473], [5.069, 9.499, 5.648], [7.489, 4.158, 20.408], [6.365, 2.317, 20.692], [9.137, 9.202, 16.602], [3.878, 9.166, 23.032], [4.995, 7.418, 23.32], [6.36, 0.415, 24.793], [6.243, 0.188, 13.782], [3.876, 5.671, 23.032], [4.993, 0.416, 23.318], [2.39, 3.982, 20.444], [3.956, 0.522, 17.955], [7.659, 9.16, 24.421], [3.878, 2.169, 23.03], [10.317, 7.262, 21.239], [9.128, 5.664, 23.032], [6.404, 2.161, 22.834], [8.803, 0.41, 24.843], [5.12, 3.864, 21.234], [3.384, 6.004, 16.363], [2.41, 9.165, 24.425], [1.283, 5.59, 20.744], [3.554, 3.918, 24.844], [5.709, 5.779, 18.57], [0.84, 8.877, 16.314], [8.803, 3.909, 24.842], [4.992, 3.919, 23.318], [8.808, 7.412, 24.849], [7.655, 2.16, 24.419], [6.159, 8.949, 20.588], [5.332, 6.593, 16.195], [4.114, 9.204, 19.72], [2.407, 2.167, 24.42], [1.396, 7.862, 18.148], [1.111, 3.917, 24.794], [9.129, 9.16, 23.032], [2.374, 9.373, 20.823], [3.345, 8.072, 17.259], [10.247, 7.412, 23.324], [10.243, 3.912, 23.319], [1.158, 9.155, 22.841], [7.658, 5.661, 24.421], [2.227, 2.195, 17.661], [9.49, 0.29, 19.66], [3.559, 7.419, 24.851], [1.47, 2.263, 20.808], [5.75, 0.42, 21.07], [3.268, 9.978, 12.078], [7.312, 7.106, 20.67], [6.406, 9.158, 22.837], [6.366, 7.412, 24.794], [5.946, 5.614, 20.562], [10.351, 3.799, 21.184], [6.361, 3.915, 24.792], [2.407, 5.667, 24.424], [2.761, 0.773, 20.951], [1.154, 2.16, 22.836], [5.042, 1.935, 16.015], [9.168, 3.804, 19.361], [6.405, 5.662, 22.836], [4.975, 7.354, 21.239], [1.156, 5.661, 22.838], [8.157, 1.801, 19.822], [10.525, 0.608, 21.271], [3.553, 0.418, 24.843], [9.127, 2.16, 23.028], [9.818, 0.352, 17.667], [1.116, 7.412, 24.8], [1.112, 0.417, 24.794], [8.262, 9.294, 20.023], [9.031, 7.173, 19.762], [2.171, 7.251, 19.988], [10.243, 0.411, 23.319], [1.92, 6.182, 12.066], [5.227, 2.608, 18.851], [9.86, 8.051, 18.157], [7.829, 7.619, 16.522], [3.862, 4.108, 16.9], [0.035, 5.582, 13.978], [0.815, 9.596, 14.573], [4.09, 2.41, 17.502], [4.614, 9.328, 17.755], [7.631, 10.502, 16.374], [9.493, 9.564, 14.628], [3.267, 1.89, 13.207], [8.623, 1.172, 11.609], [6.523, 0.917, 15.291], [9.267, 3.023, 17.333], [8.204, 5.687, 18.391], [2.639, 6.034, 14.571], [6.913, 6.139, 17.05], [1.738, 6.091, 17.378], [7.444, 4.876, 15.936], [0.238, 2.217, 19.122], [10.37, 5.508, 19.348], [5.598, 4.283, 11.771], [5.231, 0.959, 11.218], [4.132, 2.75, 11.456], [9.359, 3.921, 14.797], [1.156, 9.609, 19.337], [7.593, 2.282, 14.873], [2.704, 10.136, 14.702], [0.401, 2.057, 17.073]]}, "run_times": ["melt and quench of 2 cells with the learned potential PET-MAD, 64 runs (174 atoms): 2,205 to 5,605 s each on 4 vCPUs (AMD EPYC, Intel Xeon).", "r²SCAN relaxation, 128 runs (174 atoms): 479 to 16,549 s each on 16 vCPUs (AMD EPYC, Intel Xeon).", "HSE06 single point, 4 runs (174 atoms): 662 to 1,140 s each on 16 vCPUs (AMD EPYC, Intel Xeon)."]}